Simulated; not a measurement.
{"formula": "La3Ru3Al", "space_group": "Cmcm", "property": "optical response and colour of a metal", "method": {"name": "r²SCAN", "program": "dft", "known_error": "In our tests on 21 metals, its reflectance near 633 nm missed the measured one by 4 percentage points in the median, but by 19 to 28 in copper, TiN and AuAl₂, and in an earlier test by 38 in VN."}, "notes": ["The spectrum is that of independent particles, without local fields or spin–orbit coupling. The free electrons' damping isn't calculated, but taken as 0.1 eV. The transitions between bands are smeared by 0.1 eV, and their lifetimes, which would smooth peaks and dips, are left out.", "A reflectance is a flat surface's at normal incidence, and the colour is that of its mirror reflection in daylight. They and ε are means over polarisations. The film is free-standing and has that mean ε, and the sunlight is AM1.5G. The sphere is far smaller than the wavelength, and a value for a range is a mean over photon energy.", "r²SCAN misplaces the f levels of La, so the transitions from or to them are unreliable.", "The lowest plasmon is taken as the first energy at which ε₁ rises through zero with an ε₂ under 2, or under 5 if that zero is sharp. The strongest peak of energy loss can lie far higher. Over 8 eV ε₁ often grazes zero, so the plasmon can be many eV wide, and another zero could have counted. Its energy hasn't been tested against measurement."], "structure": {"cell": {"a": 4.109, "b": 11.267, "c": 13.591}, "sites": [["La", "4c", 0, 0.0256, 0.25], ["La", "8f", 0, 0.2986, 0.107], ["Ru", "4c", 0, 0.7315, 0.25], ["Ru", "8f", 0, 0.4124, 0.5845], ["Al", "4a", 0, 0, 0]], "relaxed_in": "r²SCAN", "starting_structure": "a calculated one from the Alexandria database"}, "values": {"unscreened_plasma_energy_of_free_electrons_eV": 3.08, "least_unscreened_plasma_energy_over_polarisations_eV": 2.34, "polarisation_of_plasmon_and_onset": "along a", "lowest_plasmon_eV": 11.84, "interband_onset_eV": null, "reflectance_percent": {"450 nm": 58, "550 nm": 58, "633 nm": 58, "650 nm": 58}, "permittivity_at_633_nm": {"ε1": 2.3, "ε2": 28}, "interband_ε2": {"0.5 eV": 48, "0.75 eV": 42, "1 eV": 45, "1.25 eV": 37, "1.5 eV": 31, "2 eV": 28, "3 eV": 17, "5 eV": 7.1}, "colour_CIELAB": {"L*": 81, "a*": 0, "b*": 0, "C*": 0}, "sunlight_absorbed_by_an_opaque_piece_percent": 40, "daylight_through_a_10_nm_film_percent": 17, "width_of_hyperbolic_range_eV": 0.0, "absorption_of_a_small_sphere_in_water_um2_per_um3": {"400 to 700 nm": 12, "700 to 1350 nm": 3.9}, "mean_interband_ε2_from_800_to_2500_nm": 40}, "ground_state": {"method": "r²SCAN", "program": "dft", "energy_above_hull_meV_per_atom": 72, "magnetic_order": "none"}, "notes_on_the_results": {"notes": ["The free electrons' plasma energy is 3.08 eV (4.1 along a, 2.5 along b and 2.3 along c). The plasmon is given for light polarised along a, where the crystal conducts best. That polarisation's ε₁ first rises through zero at 0.82 eV, but with an ε₂ of 41 that is too damped to count as a plasmon. The lowest zero that is sharp, or has little loss, is the plasmon at 11.84 eV.", "For light polarised along a, the ε₂ of the transitions between bands is already over 1 at 0.3 eV, the lowest energy that is looked at, so no onset is given. A clear window, in which it stays under 1 just above the plasmon, is looked for only where the plasmon lies under 5 eV.", "At 633 nm, by axis, ε is 1.9 + 25i along a, 6.0 + 27i along b and −1.1 + 32i along c. Depending on the polarisation, it reflects 56% along a, 55% along b and 62% along c, a contrast of 6 points by the unrounded values.", "The absorption of a small sphere of it in water has no strong, clear peak between 0.5 and 5 eV, but rises to 72 μm² per μm³ by 5 eV. The sphere's plasmon needs ε₁ near −3.5 and a small ε₂.", "From 1.00 eV to 1.64 eV, ε₁ is negative for one polarisation and positive for another, and that is the widest of several such stretches. But to count as hyperbolic it has to be larger in size than ε₂ in both, and no such range is 0.05 eV wide. Within that stretch it comes nearest at 1.20 eV, where ε is −3.2 + 35i along a, 10 + 28i along b and 7.9 + 53i along c."]}, "run_times": {"this_property": ["r²SCAN single point with independent-particle optics (14 atoms, 192 k-points, 277 bands, k·p interpolation between the k-points): 6.3 min on 4 vCPUs (AMD EPYC)."]}}